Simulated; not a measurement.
{"formula": "Zn2P2S7", "space_group": "C2", "property": "Pockels effect", "method": {"name": "r²SCAN perturbation theory for χ⁽²⁾, the Raman tensors, the Born charges and the vibrations at Γ, in a clamped cell at 0 K and at low optical frequency", "program": "The DFT code, with our own scripts for combining those by Veithen, Gonze and Ghosez's formula", "known_error": "In our tests on ten bulk crystals with gaps over 1.5 eV in r²SCAN, a main entry was typically 16% from the measured one and 0.6 to 1.3 times it, but three or four times off against films of AlN and GaN, and other entries were rougher."}, "notes": ["r is in Voigt's notation, with x along a, y along b and z normal to both. Symmetry gives the entries that aren't listed, and all change sign in the inverted crystal.", "Each largest value is over all polarisations of the light and directions of the field. The field's sense, which isn't given, is the one that makes r positive, and its parts' signs follow that.", "A field E changes the refractive index n by −n³rE/2.", "The electrons' and the ions' parts are given for the six largest entries only.", "The remaining notes are on the crystal's structure and ground state.", "The gap in r²SCAN is typically 20 to 30% too narrow, by our tests."], "structure": {"cell": {"a": 10.647, "b": 5.617, "c": 8.294, "beta": 105.78}, "sites": [["Zn", "4c", 0.2048, 0, 0.6484], ["P", "4c", 0.0771, 0.9723, 0.2096], ["S", "2a", 0, 0.204, 0], ["S", "4c", 0.0525, 0.7617, 0.7252], ["S", "4c", 0.1356, 0.2301, 0.3968], ["S", "4c", 0.2201, 0.789, 0.1506]], "relaxed_in": "r²SCAN", "starting_structure": "a calculated one from the Open Quantum Materials Database"}, "values": {"largest_r_pm_per_V": 4.93, "largest_n3r_pm_per_V": 58.4, "largest_n3r_over_the_permittivity_along_the_field_pm_per_V": 7.67, "of_the_largest_r": {"light_polarised": "at θ = 85° from z and φ = 142° from x", "field": "at θ = 79° from z and φ = 142° from x", "electrons_part_pm_per_V": 3.6, "ions_part_pm_per_V": 1.33, "clamped_permittivity_along_the_field": 7.67, "vibrations_that_give_most": [{"frequency_cm-1": 92, "part_pm_per_V": 0.41, "kinetic_energy": "57% on Zn and 39% on S"}, {"frequency_cm-1": 111, "part_pm_per_V": 0.33, "kinetic_energy": "80% on S and 15% on Zn"}, {"frequency_cm-1": 102, "part_pm_per_V": 0.33, "kinetic_energy": "56% on S and 43% on Zn"}]}, "r_pm_per_V": {"r12": 3.95, "r61": 3.83, "r32": -2.76, "r43": -2.48, "r63": -1.27, "r22": 1.24, "r41": -1.14, "r52": -0.65}, "electrons_parts_pm_per_V": {"r12": 2.8, "r61": 2.98, "r32": -1.98, "r43": -2.24, "r63": -0.89, "r22": 0.34}, "ions_parts_pm_per_V": {"r12": 1.15, "r61": 0.85, "r32": -0.78, "r43": -0.24, "r63": -0.38, "r22": 0.9}, "refractive_indices_for_light_polarised": {"along b": 2.234, "at θ = 71° from z and φ = 180° from x": 2.303, "at θ = 19° from z and φ = 0° from x": 2.376}}, "ground_state": {"method": "r²SCAN", "program": "dft", "energy_above_hull_meV_per_atom": 9, "magnetic_order": "none"}, "notes_on_the_results": {"notes": ["The electrons' response keeps r²SCAN's own gap, which is about 2.8 eV on its k-mesh, though a mesh can miss the band edges. The cell is clamped, as above its acoustic resonances, so the part that a piezoelectric strain adds is left out.", "The product n³r is largest for about the same light and field as r.", "The ratio of n³r to the clamped permittivity along the field is largest for about the same light and field as r."]}, "run_times": {"this_property": ["r²SCAN DFPT Raman tensors and χ⁽²⁾ with their ground state (11 atoms, 48 k-points, further k-points of its own for the field's response): 65 s on 16 vCPUs (Intel Xeon).", "r²SCAN DFPT Γ-point phonons, permittivity and Born charges with their ground state (11 atoms, 72 k-points, further k-points of its own for the field's response): 40 s on 16 vCPUs (AMD EPYC).", "Together these used 28 vCPU-minutes."]}}